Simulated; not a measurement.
{"series": "Sn adatoms at steps of Zn", "what_changes": "the step", "about": "These values are gathered from the members' own records, and the series may have further members that aren't given here. A pair of members is compared in the methods that have both. The methods disagree on it if two put it in opposite orders, each by more than any stated margin, and it's otherwise too close to tell if one is within that margin. Signs are counted likewise. A percentage is null where the mean size is within the margin. Agreement between methods doesn't show that they're right.", "quantities": [{"quantity": "barrier for hopping along the step's foot, in eV", "methods_and_checks": ["Plane-wave PAW in the DFT code. Sites and paths were searched on a learned potential that was corrected to each member's first method, and were converged in every semilocal one, while any hybrid's values are single points. The steps lie only four to six rows apart, and wider terraces weren't tried. That, the slab's thinness and its k-mesh can each move a small value by a large part of itself. A barrier for hopping is the highest saddle on the lowest route that was found from the adatom's lowest site to a copy of it, less that site's energy. Against 5 measured barriers along steps, r²SCAN+rVV10's median error is 35% (0.27 eV), and against 10 measured Ehrlich–Schwoebel barriers it is 0.15 eV (120% of their mean size), with 0.68 eV the worst. PBEsol's are 39% and 136%, and RPBE's 30% and 98%. Always guessing the median measured value would err by 18% and 0.05 eV (44%), so both miss our marks. It was noticed afterwards that one measured descent probably counts from a trap at the step's brink. Counted so, r²SCAN+rVV10's median error falls to 0.10 eV (85%), which still misses. Real steps have kinks, at which descent can be easier."], "members": [{"member": "a B step (with a triangular microfacet) of Zn(0001)", "r²SCAN+rVV10": 0.165, "PBEsol": 0.173, "RPBE": 0.169}, {"member": "an A step (with a square microfacet) of Zn(0001)", "r²SCAN+rVV10": 0.282, "PBEsol": 0.246, "RPBE": 0.25}], "agreement": {"margin": 0.02, "all methods": {"on_each_member's_sign": {"agree": 2, "disagree": 0}, "on_each_pair's_order": {"agree": 1, "disagree": 0}}, "PBEsol against r²SCAN+rVV10": {"on_each_member's_sign": {"agree": 2, "disagree": 0}, "on_each_pair's_order": {"agree": 1, "disagree": 0}, "mean_difference": -0.014, "mean_absolute_difference_as_percent_of_the_mean_size": 9.8, "mean_absolute_difference_in_changes_between_members_as_percent_of_their_mean_size": 37.6}, "RPBE against r²SCAN+rVV10": {"on_each_member's_sign": {"agree": 2, "disagree": 0}, "on_each_pair's_order": {"agree": 1, "disagree": 0}, "mean_difference": -0.014, "mean_absolute_difference_as_percent_of_the_mean_size": 8.1, "mean_absolute_difference_in_changes_between_members_as_percent_of_their_mean_size": 30.8}}}, {"quantity": "adsorption energy at the step's foot, in eV", "methods_and_checks": ["Plane-wave PAW in the DFT code. Sites and paths were searched on a learned potential that was corrected to each member's first method, and were converged in every semilocal one, while any hybrid's values are single points. The steps lie only four to six rows apart, and wider terraces weren't tried. That, the slab's thinness and its k-mesh can each move a small value by a large part of itself. An adsorption energy is from the clean slab and the free atom, and is negative where the atom binds. Against 26 measured adsorption energies of metal atoms, nearly all on metals, r²SCAN+rVV10's median error is 26% (0.53 eV; always guessing the measured median gives 15%), and it binds too strongly in 21. That misses our mark of 10%."], "members": [{"member": "a B step (with a triangular microfacet) of Zn(0001)", "r²SCAN+rVV10": -3.487, "PBEsol": -3.623, "RPBE": -2.68}, {"member": "an A step (with a square microfacet) of Zn(0001)", "r²SCAN+rVV10": -3.67, "PBEsol": -3.784, "RPBE": -2.907}], "agreement": {"margin": 0.02, "all methods": {"on_each_member's_sign": {"agree": 2, "disagree": 0}, "on_each_pair's_order": {"agree": 1, "disagree": 0}}, "PBEsol against r²SCAN+rVV10": {"on_each_member's_sign": {"agree": 2, "disagree": 0}, "on_each_pair's_order": {"agree": 1, "disagree": 0}, "mean_difference": -0.125, "mean_absolute_difference_as_percent_of_the_mean_size": 3.5, "mean_absolute_difference_in_changes_between_members_as_percent_of_their_mean_size": 12.0}, "RPBE against r²SCAN+rVV10": {"on_each_member's_sign": {"agree": 2, "disagree": 0}, "on_each_pair's_order": {"agree": 1, "disagree": 0}, "mean_difference": 0.785, "mean_absolute_difference_as_percent_of_the_mean_size": 21.9, "mean_absolute_difference_in_changes_between_members_as_percent_of_their_mean_size": 24.0}}}]}